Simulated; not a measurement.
{"formula": "C9H7FO4", "space_group": "P-1", "property": "band gap", "method": {"name": "HSE06, without phonons or spin–orbit coupling, but for the values that name the coupling", "program": "dft", "known_error": "In our tests on crystals of molecules or rare-gas atoms, HSE06's gap was 2 to 4.6 eV narrower than our G₀W₀'s and 3.8 narrower than one measured band gap, though 0.3 above one edge of absorption."}, "notes": ["Coordinates of k are in the reciprocal axes of the conventional cell."], "values": {"band_gap_eV": 4.14, "gap_type": "direct", "valence_top_at": "zone-boundary point k = (0.5, −0.5, 0)", "conduction_bottom_at": "zone-boundary point k = (0.5, −0.5, 0)", "least_direct_gap_eV": 4.14, "band_gap_with_spin_orbit_eV": 4.14}, "structure": {"cell": {"a": 7.385, "b": 7.102, "c": 8.171, "alpha": 98.04, "beta": 107.69, "gamma": 98.57}, "sites": [["C", "2i", -0.0056, 0.4435, 0.2785], ["C", "2i", 0.0605, 0.7027, 0.8715], ["C", "2i", 0.0759, 0.2759, 0.0441], ["C", "2i", 0.1778, 0.5603, 0.3427], ["C", "2i", 0.255, 0.8301, 0.9326], ["C", "2i", 0.2605, 0.3897, 0.1064], ["C", "2i", 0.2639, 0.0939, 0.468], ["C", "2i", 0.3116, 0.5325, 0.2568], ["C", "2i", 0.49, 0.3447, 0.682], ["H", "2i", 0.1124, 0.5336, 0.6591], ["H", "2i", 0.152, 0.1807, 0.4455], ["H", "2i", 0.2183, 0.6732, 0.4582], ["H", "2i", 0.2575, 0.0048, 0.3466], ["H", "2i", 0.2485, 0.0063, 0.5642], ["H", "2i", 0.3609, 0.3703, 0.0357], ["H", "2i", 0.4675, 0.9257, 0.8579], ["O", "2i", 0.3371, 0.8324, 0.8107], ["O", "2i", 0.3322, 0.9256, 0.0828], ["O", "2i", 0.3742, 0.3562, 0.7595], ["O", "2i", 0.4531, 0.2199, 0.5323], ["F", "2i", 0.0312, 0.1404, 0.899]], "relaxed_in": "r²SCAN+rVV10", "starting_structure": "a measured one from the Crystallography Open Database"}, "ground_state": {"method": "r²SCAN+rVV10", "program": "dft", "energy_above_hull_meV_per_atom": 225, "band_gap_eV": 3.33, "magnetic_order": "none"}, "notes_on_the_results": {"notes": ["Spin–orbit coupling doesn't change the gap in r²SCAN on this structure, and so is taken not to change HSE06's.", "The remaining notes are on the crystal's structure and ground state.", "Its volume ends 11% smaller and its cell's b ends 6% shorter than in the measured structure from which it began. The calculation leaves out thermal and zero-point expansion."]}, "run_times": {"this_property": ["HSE06 single point with band energies (42 atoms, 18 k-points, bands at 6 k-points): 19 s on 16 vCPUs (AMD EPYC).", "r²SCAN single point, 2 runs (42 atoms): 6 s (36 k-points) and 12 s (120 k-points) on 16 vCPUs (AMD EPYC).", "r²SCAN single point with band energies, 3 runs (42 atoms, 36 k-points): from 8 s (bands at 24 k-points) to 20 s (bands at 117 k-points) on 16 vCPUs (AMD EPYC), summing to 41 s.", "r²SCAN+SOC single point with band energies (42 atoms, 36 k-points, with a search for the band edges over many further k-points): 22 s on 16 vCPUs (AMD EPYC).", "Together these used 27 vCPU-minutes.", "Of these, the runs added for a study of the band edges with spin–orbit coupling (methods run: r²SCAN, r²SCAN+SOC) used 22 vCPU-minutes.", "A calculation may also rest on runs that weren't added for it."]}}